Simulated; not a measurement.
{"step": "RuO(EtCp)* → Ru(EtCp)* + O*", "abbreviations": {"EtCp": "ethylcyclopentadienyl, C7H9"}, "face": "Ru(10-11)", "about": "Part of a network of reactions for the thermal atomic layer deposition of Ru on itself. The slab was cut from the crystal at rev-vdW-DF2's lattice (a = 2.711, c = 4.276 Å), and is 6.5 Å thick, with its lowest 50% of atoms held. In rev-vdW-DF2 its surface energy is 10% above that of the lowest face that was tried, (0001). In rev-vdW-DF2's tests of this slab with Cl, CO and an adatom, a finer k-mesh than the energies' moved an energy of adsorption by up to 0.02 eV (1.0%), a wider cell (where the site was the same) by 0.008 eV (0.4%), and more held layers by 0.09 eV (4.8%), where the percentages are of those energies' mean size.", "method": "Plane-wave PAW DFT in our DFT code. rev-vdW-DF2 made the structures and vibrations, from starts that learned potentials proposed, and r²SCAN+rVV10, optB88-vdW and RPBE are single points on those structures. optB88-vdW is close kin to rev-vdW-DF2, so their agreement shows little, and RPBE has no dispersion, so it binds large fragments too weakly. A star marks what is adsorbed. Each fragment is alone in its cell on a clean face, where a film that grows is crowded and rough. Energies are electronic, with no zero-point energy unless they say so. The slab is Ru56, with its lowest 28 atoms held, in a cell of 0.93 nm² by 25 Å, with a dipole correction. Its k-mesh is 2×2 shifted for structures and 3×3 for energies, which are extrapolated from a Gaussian smearing of 0.2 eV. Each energy had a search for lower electronic states. rev-vdW-DF2's also tested for a magnet, and the other methods have spin only where it found one. Wavenumbers are with the slab held still, so by the reduced mass the stretch of a bond to one of its atoms is too low, by up to about half where that atom is much the lighter. Reactants and products are each at their lowest found, and apart, from runs that aren't among those timed here. Atoms count as bonded within 1.22 times the sum of their covalent radii plus 0.1 Å, and hollows of different stacking aren't told apart.", "search": "The learned potential PET-MAD began 18 scans and 40 guesses with the bonds half made, and refined the lowest, which it also tried at 24 other places. Another learned potential climbed from 32 copies of the lowest tops. DFT tried 4 of the lowest paths, and a lower one may exist. Moves between sites and conformers are taken to be faster than the step. One calculator jumped between all these structures, which is the likely cause of any warning on its trajectory's energy.", "known_errors": ["Against 15 barriers of small molecules on Ru, Rh, Ir and NiAl, derived from measurements (three are those of functionals that match molecular beams, one of them RPBE), the mean absolute error was 0.41 eV (46% of the mean size) in rev-vdW-DF2, 0.50 (55%) in r²SCAN+rVV10, 0.35 (39%) in optB88-vdW and 0.16 (18%) in RPBE. On average rev-vdW-DF2 put the 7 from the gas 0.56 eV (77%) too low, the 5 splittings on the surface 0.29 eV (31%) too low and the 3 recombinations 0.28 eV (22%) too high. In rev-vdW-DF2, 29 differences between them of over 0.2 eV (0.87 on average) were 58% off, and 86% had the right sign. So rev-vdW-DF2 missed our pass mark (0.2 eV and 25%, with differences under 50% off and 85% right in sign). RPBE met it. Trends between faces are barely tested. No measured case had a halogen, a precursor or a large ligand, or was on Mo or a silicide.", "In all 26 whole reactions that were checked against tabulated enthalpies (of metal halides, carbonyls and RuO₄), all four methods put the way from the gaseous precursor to the film too far uphill, by a mean 1.6 to 1.9 eV a molecule (47% to 57% of the mean size). Their spread doesn't show this error, and how it's shared among the steps is unknown.", "A random 162 steps were searched again on PET-MAD alone, about three times as hard and from another seed. In rev-vdW-DF2 its top was over 0.1 eV lower (about 14% of a typical barrier) in 24, and that much higher in 11. Only 10 of the lower ones were converged saddles that lead to the products, and those were at most 0.5 eV lower.", "As a test of the program alone, VASP made r²SCAN+rVV10 single points on the same structures for 1099 steps of smaller fragments without spin. Its barriers differed from our DFT code's by a mean 0.004 eV (0.6% of their mean size), and by at most 0.03."], "outcome": "The top is a saddle that was converged on DFT's forces, with a negative curvature along its mode. DFT relaxations from its two sides gave the structures before and after it. Those could stop at 0.05 eV/Å, so either may be a shelf and no true minimum.", "top_above_the_reactants_eV": {"rev-vdW-DF2": 0.16, "r²SCAN+rVV10": 0.2, "optB88-vdW": 0.16, "RPBE": 0.13, "range": "0.07 eV, 43% of their mean size (0.04 eV without RPBE)"}, "reaction_energy_eV": {"rev-vdW-DF2": -0.52, "r²SCAN+rVV10": -0.53, "optB88-vdW": -0.52, "RPBE": -0.54, "range": "0.02 eV, 4% of their mean size (0.01 eV without RPBE)", "signs": "agree"}, "rates": {"about": "By transition-state theory, at kT/h over the highest in free energy of the top and the two sides, with no tunnelling, diffusion or count of equivalent paths. Where two fragments meet, a constant is per site, and is to be multiplied by both coverages. The adsorbate's atoms vibrate harmonically on a rigid slab, with imaginary modes and those under 50 cm⁻¹ raised to that, which understates the entropy of what is loosely bound.", "°C": [200, 300, 400], "forward": {"rev-vdW-DF2_zero_point_change_to_the_top_eV": -0.02, "rev-vdW-DF2_prefactor_over_the_top_at_300_°C_per_s": "4.5e+12", "log10_rate_constant_per_s": {"rev-vdW-DF2": [11.1, 11.4, 11.6], "r²SCAN+rVV10": [10.6, 11.0, 11.3], "optB88-vdW": [11.1, 11.4, 11.6], "RPBE": [11.4, 11.6, 11.8], "range": [0.8, 0.6, 0.5], "range_without_RPBE": [0.5, 0.4, 0.3]}}, "backward": {"rev-vdW-DF2_zero_point_change_to_the_top_eV": 0.0, "rev-vdW-DF2_prefactor_over_the_top_at_300_°C_per_s": "3.6e+12", "log10_rate_constant_per_s": {"rev-vdW-DF2": [5.3, 6.5, 7.5], "r²SCAN+rVV10": [4.7, 6.1, 7.1], "optB88-vdW": [5.3, 6.6, 7.5], "RPBE": [5.4, 6.7, 7.6], "range": [0.7, 0.6, 0.5], "range_without_RPBE": [0.6, 0.5, 0.4]}}}, "in_rev-vdW-DF2": {"apart": {"RuO(EtCp)*": "Ru to 4 Ru; O to 3 Ru", "Ru(EtCp)*": "Ru to 4 Ru", "O*": "O to 3 Ru"}, "along_the_path": {"before": {"eV_against_the_top_on_the_structures_mesh": -0.12, "parting_Ru1–O18_Å": 2.07, "bonded": "Ru to 4 Ru; O to 3 Ru"}, "top": {"eV_against_the_top_on_the_structures_mesh": 0.0, "parting_Ru1–O18_Å": 2.46, "bonded": "Ru to 4 Ru; O to 3 Ru"}, "after": {"eV_against_the_top_on_the_structures_mesh": -0.19, "parting_Ru1–O18_Å": 3.05, "bonded": "Ru to 4 Ru; O to 3 Ru"}}, "at_the_top": {"bonds_to_the_slab_Å": {"Ru1–Ru(s)": [2.57, 2.58, 2.61, 2.62], "O18–Ru(s)": [2.05, 2.05, 2.07]}, "own_bonds_Å": {"C2–C6": 1.53, "Ru1–C9": 2.28, "C6–C9": 1.5, "Ru1–C10": 2.25, "C9–C10": 1.44, "Ru1–C12": 2.24, "C10–C12": 1.43, "Ru1–C14": 2.22, "C12–C14": 1.44, "Ru1–C16": 2.26, "C9–C16": 1.43, "C14–C16": 1.44}, "bader_charge_e": -0.59, "bader_charges_e": {"Ru1": 0.38, "C2": 0.02, "C6": 0.07, "C9": -0.07, "C10": -0.1, "C12": -0.09, "C14": -0.1, "C16": -0.1, "O18": -0.87}, "work_function_eV": {"clean": 5.2, "with_it": 4.18}, "d_band_centre_of_the_bonded_atoms_when_clean_eV": -1.38, "largest_move_of_a_slab_atom_Å": 0.12, "wavenumbers_cm-1": "133i 42 56 65 90 112 138 153 206 225 251 309 317 318 361 420 492 556 569 611 756 784 806 808 840 870 886 970 1005 1027 1037 1046 1058 1187 1215 1243 1294 1338 1350 1352 1381 1415 1429 1440 1458 2864 2909 2948 2977 3017 3099 3130 3144 3154", "structure_Å": "Ru1 0.00 0.00 1.65; C2 -1.07 -3.36 3.60; H3 -0.88 -3.41 2.51; H4 -0.17 -3.75 4.11; H5 -1.91 -4.03 3.83; C6 -1.39 -1.93 4.03; H7 -2.33 -1.59 3.56; H8 -1.57 -1.90 5.12; C9 -0.31 -0.93 3.71; C10 -0.46 0.50 3.80; H11 -1.38 1.02 4.05; C12 0.77 1.12 3.43; H13 0.98 2.19 3.39; C14 1.69 0.07 3.08; H15 2.73 0.20 2.79; C16 1.02 -1.19 3.28; H17 1.46 -2.17 3.09; O18 -2.44 -0.01 1.32; Ru(s) 1.06 1.37 -0.25; Ru(s) 1.06 -1.37 -0.25; Ru(s) -1.57 1.40 0.11; Ru(s) -1.58 -1.40 0.09; Ru(s) -3.77 0.00 -0.26"}}, "run_times": ["a search for a fragment's poses with the learned potential PET-MAD (74 atoms): 674 s on 16 vCPUs (AMD EPYC).", "a search for a step's saddles with the learned potential PET-MAD (74 atoms): 482 s on 16 vCPUs (Intel Xeon).", "rev-vdW-DF2 search for a saddle and its ends in our DFT code, with the learned potential PET-MAD choosing the steps, 2 runs (74 atoms): 298 to 615 s each on 16 vCPUs (AMD EPYC, Intel Xeon).", "rev-vdW-DF2 relaxation of a slab in our DFT code (56 atoms): 27 s on 16 vCPUs (AMD EPYC).", "rev-vdW-DF2 single point on a slab in our DFT code, with a search for lower electronic states, 3 runs (56 to 74 atoms): 19 to 386 s each on 16 vCPUs (AMD EPYC).", "r²SCAN+rVV10 single point on a slab in our DFT code, with a search for lower electronic states, 2 runs (56 to 74 atoms): 107 to 268 s each on 16 vCPUs (AMD EPYC, Intel Xeon).", "optB88-vdW single point on a slab in our DFT code, with a search for lower electronic states, 2 runs (56 to 74 atoms): 68 to 96 s each on 16 vCPUs (AMD EPYC, Intel Xeon).", "RPBE single point on a slab in our DFT code, with a search for lower electronic states, 2 runs (56 to 74 atoms): 29 to 45 s each on 16 vCPUs (AMD EPYC).", "searches for saddles and their ends with a learned potential, and not DFT (74 atoms): 20 s on one shared H100.", "rev-vdW-DF2 force constants of an adsorbate by finite differences in our DFT code, 3 runs (74 atoms): 648 to 2,155 s each on 16 vCPUs (Intel Xeon)."]}